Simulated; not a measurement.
{"formula": "K4PbF6", "space_group": "R-3c", "property": "spin–orbit splittings at the band edges", "method": {"name": "r²SCAN with spin–orbit coupling", "program": "dft", "known_error": "In our tests on 11 semiconductors with no atom heavier than tellurium, r²SCAN's split-off energies were typically 5% under the measured ones (in Carrier and Wei, arXiv:cond-mat/0403409), while its gaps are usually too narrow, and its spin splittings have had only one test against measurement (Sakano et al., arXiv:1205.3005)."}, "notes": ["The bands, and so the gap, were made self-consistent with spin–orbit coupling, with no atom moved.", "The crystal has an inversion, which with time reversal keeps every level twofold, so no band's spins are split.", "Coordinates of k are in the reciprocal axes of the conventional cell.", "The remaining notes are on the crystal's structure and ground state.", "Without spin–orbit coupling, the gap in r²SCAN of a halide of Tl or Pb is typically about 10% too narrow.", "With spin–orbit coupling a gap in r²SCAN is usually too narrow, so it needn't be nearer the real one than the gap without."], "structure": {"cell": {"a": 10.589, "c": 13.118}, "sites": [["K", "6a", 0, 0, 0.25], ["K", "18e", 0.3578, 0, 0.25], ["Pb", "6b", 0, 0, 0], ["F", "36f", 0.0301, 0.1955, 0.3897]], "relaxed_in": "r²SCAN", "starting_structure": "a calculated one from the Materials Cloud three-dimensional crystals database, as copied in the data set Massive Atomic Diversity"}, "values": {"r²SCAN_gap_without_the_coupling_eV": 5.3, "r²SCAN_gap_with_the_coupling_eV": 4.69, "valence_top_at": "zone-boundary point k = (0, 0, 1.5)", "conduction_bottom_at": "near k = (0, 0, 1.25)", "valence_spin_splitting_meV": 0, "valence_spin_splitting_coefficient_α_eV_Å": 0, "conduction_spin_splitting_meV": 0, "conduction_spin_splitting_coefficient_α_eV_Å": 0}, "ground_state": {"method": "r²SCAN", "program": "dft", "energy_above_hull_meV_per_atom": 57, "magnetic_order": "none"}, "notes_on_the_results": {"notes": ["Without the coupling, neither edge is a threefold level that lies clear of the other bands, so no split-off energy is given."]}, "run_times": {"this_property": ["r²SCAN+SOC single point with band energies (22 atoms, 3×3×3 k-mesh, with a search for the band edges over many further k-points): 18 s on 16 vCPUs (AMD EPYC)."]}}